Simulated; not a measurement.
{"formula": "Na2TiO2F", "space_group": "C2/m", "property": "relaxed structure and formation energy", "method": {"name": "r²SCAN+U (U = 1.4 eV on Ti)", "program": "dft", "known_error": "On oxides and halides with a U in our tests, it missed measured formation enthalpies by 0.03 eV per atom and volumes by 1% on average. Its competing phases and elements may have used any of our builds. Put on one zero, their energies agreed within 0.13 meV per atom in nine of ten, but about one magnetic run in fifty ended in another state."}, "notes": ["A learned potential took the relaxation's first steps, and DFT finished it. No distortion of lower symmetry was looked for, except any that an order of spins or orbitals brings, so the crystal may be unstable against one.", "The hull is built from a list of measured and predicted phases of these elements, in the same method. Most of those were relaxed by a learned potential and then loosely by DFT, which in a few left the potential's cell as it was.", "The energies of the metals with a U, and of O₂, F₂ and Cl₂, each have a shift that is fitted to measured formation enthalpies.", "In our tests on fluorides of Cr and Co, the method favoured the metal's higher valence by about 0.2 eV per metal atom, which bears on the energy above the hull.", "A label such as Na1 counts that element's sites, in the structure's order.", "The formation energy is relative to bcc Na, Ti's fitted energy, O₂'s fitted energy and F₂'s fitted energy.", "Our list of phases has no other structure of this formula, so none was compared.", "Its gap is called direct or indirect in the zone of the magnetic cell, which is twice as large as the crystal's primitive cell and folds its bands.", "In our tests on six oxides and oxyhalides of Ti or V with one d electron, the gap in r²SCAN with a U was 0.1 to 0.7 eV too narrow in three, but about 0.8 too wide in the three whose measured gaps are only 0.1 to 0.2 eV.", "r²SCAN+U can choose the wrong magnetic order, or give one to a crystal that really has none.", "A U can give moments to a compound with one d electron that really has none, as it does the metal SrVO₃, and VO₂, whose ions really pair.", "With a U, an order of the d orbitals can distort a crystal far more than it really does."], "caution": "Some of these results are doubtful; see the notes after them.", "structure": {"cell": {"a": 5.364, "b": 3.148, "c": 16.038, "beta": 90.3}, "sites": [["Na", "2a", 0, 0, 0], ["Na", "2c", 0, 0, 0.5], ["Na", "4i", 0.328, 0, 0.3297], ["Ti", "4i", 0.3361, 0, 0.8351], ["O", "4i", 0.0106, 0, 0.7694], ["O", "4i", 0.3383, 0, 0.0992], ["F", "4i", 0.3361, 0, 0.5851]], "relaxed_in": "r²SCAN+U (U = 1.4 eV on Ti)", "before_relaxation": {"source": "a calculated one, made by putting other elements into a structure from the Materials Project or the Crystallography Open Database and relaxing it with the learned potential PET-OMat", "space_group": "P-3m1", "cell": {"a": 3.078, "c": 16.67}, "sites": [["Na", "1a", 0, 0, 0], ["Na", "1b", 0, 0, 0.5], ["Na", "2d", "1/3", "2/3", 0.1708], ["Ti", "2d", "1/3", "2/3", 0.6633], ["O", "2c", 0, 0, 0.2706], ["O", "2d", "1/3", "2/3", 0.4034], ["F", "2d", "1/3", "2/3", 0.9162]]}}, "values": {"formation_energy_eV_per_atom": -2.802, "energy_above_hull_meV_per_atom": 5, "band_gap_eV": 1.54, "gap_is_direct": false, "least_direct_gap_eV": 1.68, "density_g_per_cm3": 3.55, "volume_Å3_per_atom": 11.29, "magnetic_order": "antiferromagnetic", "kind_of_order_is_decided_in_this_method": true, "net_moment_μB_per_formula_unit": 0.0, "dimensions_of_bonding": 3, "is_polar": false, "nearest_neighbours_Å": {"Ti–O": 2.03, "Na–F": 2.26, "Na–O": 2.4}, "neighbours": {"Na1": "6 O (4 at 2.40 and 2 at 2.41 Å) [NaO₆ octahedron, angles 81 to 99°]", "Na2": "6 F at 2.26 Å [NaF₆ octahedron, angles 87 to 93°]", "Na3": "3 F (1 at 2.26 and 2 at 2.27 Å) and 3 O (2 at 2.40 and 1 at 2.41 Å) [NaF₃O₃ octahedron, angles 81 to 96°]", "Ti": "6 O (2 at 2.03, 2 at 2.11 and 2 at 2.12 Å) [TiO₆ octahedron, angles 83 to 97°]", "O1 and O2": "3 Ti at 2.03 to 2.12 Å and 3 Na at 2.40 to 2.41 Å", "F": "6 Na (4 at 2.26 and 2 at 2.27 Å)"}, "shortest_distances_of_other_pairs_Å": {"Na–Na": 3.11, "Ti–Ti": 3.11, "Na–Ti": 3.2}, "lowest_mixture_of_other_formulas": [{"formula": "NaTiO2", "space_group": "P-1", "share_of_atoms": 0.667, "formation_energy_eV_per_atom": -2.729, "structure_is_from": "the Materials Project"}, {"formula": "NaF", "space_group": "Fm-3m", "share_of_atoms": 0.333, "formation_energy_eV_per_atom": -2.962, "structure_is_from": "the Materials Project"}], "energy_above_that_mixture_meV_per_atom": 5}, "notes_on_the_results": {"notes": ["The crystal's relaxation began in space group P-3m1 with 12 atoms in the primitive cell, and didn't keep that symmetry.", "Through its 6 O, Na1 shares edges with 6 Na and 6 Ti, and corners with 6 Ti. Through its 6 F, Na2 shares edges with 12 Na, and corners with 6 Na (Na–F–Na 180°). Through its 3 O and 3 F, Na3 shares edges with 9 Na and 3 Ti, and corners with 3 Na (Na–F–Na 180°) and 3 Ti. Through its 6 O, Ti shares edges with 6 Na and 6 Ti, and corners with 6 Na.", "Against the structure on which the magnetic orders were first compared, the lowest one's relaxation shifts atoms by up to 0.06 Å.", "Occupations of the d shells' natural orbitals, out of 1 for each spin, with U = 1.4 eV on Ti: Ti, majority 0.97, 0.25, 0.21, 0.12, 0.11 and minority 0.22, 0.20, 0.11, 0.10, 0.08.", "The electrons with a U may settle in several states, and this is the lowest that a search found in this cell. The orbitals with a U have less symmetry than the starting structure, and the atoms were free to follow."]}, "run_times": {"relaxation_and_ground_state": ["The learned potential PET-MAD, first guess at the structure, which DFT may not use (12 atoms): 9 s on 4 vCPUs (AMD EPYC).", "r²SCAN+U single point, 2 runs (12 atoms, 128 k-points, spin-polarised): 25 s to 1.9 min each on 4 vCPUs (Intel Xeon).", "r²SCAN+U search for the lowest filling of the orbitals, 3 runs (spin-polarised, light settings): from 31 s (24 atoms, 15 k-points) to 3.6 min (12 atoms, 25 k-points) on 4 vCPUs (Intel Xeon), summing to 7.0 min.", "r²SCAN+U single point, 13 runs: from 7 s (12 atoms, 98 k-points, light settings) to 42 s (12 atoms, 128 k-points, spin-polarised) on 4 vCPUs (Intel Xeon), summing to 4.0 min.", "r²SCAN+U single point, 8 runs (spin-polarised): from 6 s to 33 s (both of those: 24 atoms, 48 k-points, light settings) on 16 vCPUs, summing to 2.1 min.", "r²SCAN+U relaxation, 3 runs (spin-polarised): from 14 s (12 atoms, 200 k-points, 7 steps) to 19 s (24 atoms, 30 k-points, 6 steps) on 16 vCPUs (Intel Xeon), summing to 48 s.", "r²SCAN+U single point with band energies, 3 runs (24 atoms, 144 k-points, spin-polarised): from 24 s (bands at 30 k-points) to 30 s (bands at 79 k-points) on 16 vCPUs (Intel Xeon), summing to 80 s.", "Together these used 2.0 vCPU-hours."]}}